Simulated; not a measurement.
{"formula": "C", "space_group": "Fd-3m", "property": "a dopant's or impurity's charge states, levels and formation energy", "of": {"defect": "Be on C's site"}, "series": ["Guests on C's site in C (Fd-3m)", "Be on C's site in different crystals"], "results": {"r²SCAN": {"method": {"name": "r²SCAN supercell at one k-point, searched from several starting structures in PBEsol, corrected for its size, and set against HSE06's band edges, with the energies of the states that are stable or nearly so from a larger supercell of 280 atoms", "program": "VASP 6.6.1 for the supercells and the alignment of the band edges, and our DFT code for the host's permittivities, gap in HSE06 and competing phases, with our own scripts for the search, the relaxations and the size correction", "known_error": "As it's run here, against 16 measured levels of s and p elements on a site (12 in Si or Ge), this method was 0.09 eV off on average, or 7% of the gap (34% at worst), where guessing mid-gap is 31% off. That passed our mark. It gave no value for 2 more. The tests of the method as it's run here weren't blind: the calculation, and our rules for which values count, were refined after results on those cases had been seen, though nothing was fitted to them. Formation energies were checked only for 8 interstitial 3d metals in Si, and were 0.43 eV (16%) from measured ones on average, and mostly too low.", "formation_energies": "They are VASP's, all raised by 0.01 eV, which is our DFT code's difference from it on single points at a charge of −2, each with its own elements. That is because VASP's PAW files here are lighter."}, "values": {"host_band_gap_in_HSE06_eV": 5.3, "stable_charges": [1, 0, -1, -2], "transition_levels": [{"charges": "+1/0", "above_valence_band_eV": 0.65, "below_conduction_band_eV": 4.64}, {"charges": "0/-1", "above_valence_band_eV": 1.2, "below_conduction_band_eV": 4.1}, {"charges": "-1/-2", "above_valence_band_eV": 2.38, "below_conduction_band_eV": 2.92}], "formation_energy_with_fermi_level_at_valence_band_top_eV": {"+1": 5.35, "0": 6.0, "-1": 7.2, "-2": 9.58}, "formation_energy_with_fermi_level_in_mid_gap_eV": 4.29, "growth_for_these_energies": {"favours_the_defect": "most", "chemical_potentials_from_elements_at_0_K_eV": {"Be": -0.48, "C": 0.12}, "in_equilibrium_with": ["solid Be₂C from the Materials Project"]}, "unpaired_electrons": {"+1": 3, "0": null, "-1": 1, "-2": 0}, "capture_of_a_carrier": {"charge_before": -1, "captures": "electron", "zero_phonon_line_eV": 2.92, "relaxation_energy_eV": 0.26, "mean_phonon_energy_meV": 136, "huang_rhys_factor": 1.9, "classical_barrier_to_nonradiative_capture_eV": 6.83, "emission_peak_if_radiative_eV": 2.66, "emission_width_at_300_K_eV": 0.44}}, "bader_charges": {"method": "Bader's partition of r²SCAN's density in our DFT code, on VASP's structures and spins, in units of e. They are usually much smaller than formal charges.", "by_the_cell's_charge": {"+1": {"guest": 1.63, "atom_that_it_replaces": 0.0, "nearest_neighbours": [{"element": "C", "count": 4, "mean_charge": -0.44, "in_the_perfect_crystal": 0.0}]}, "0": {"guest": 1.62, "atom_that_it_replaces": 0.0, "nearest_neighbours": [{"element": "C", "count": 4, "mean_charge": -0.43, "in_the_perfect_crystal": 0.0}]}, "−1": {"guest": 1.62, "atom_that_it_replaces": 0.0, "nearest_neighbours": [{"element": "C", "count": 4, "mean_charge": -0.43, "in_the_perfect_crystal": 0.0}]}, "−2": {"guest": 1.62, "atom_that_it_replaces": 0.0, "nearest_neighbours": [{"element": "C", "count": 4, "mean_charge": -0.42, "in_the_perfect_crystal": 0.0}]}}}, "second_code": {"method": "Our DFT code repeated the stable states in r²SCAN as single points on VASP's structures and spins, with its own PAW files and its own energies of the elements. It then searched each for a lower electronic state, with the spin free and the atoms held. The structures, the band edges, any change in a larger supercell and any hydrogen-like estimate are taken from the first calculation, so those aren't checked.", "levels_above_valence_band": {"(+1/0)": {"VASP_eV": 0.65, "dft_eV": 0.69, "difference_as_percent_of_the_gap": 0.8}, "(0/−1)": {"VASP_eV": 1.2, "dft_eV": 1.2, "difference_as_percent_of_the_gap": 0.0}, "(−1/−2)": {"VASP_eV": 2.38, "dft_eV": 2.38, "difference_as_percent_of_the_gap": -0.1}}, "formation_energy_from_the_elements_in_mid_gap": {"VASP_eV": 3.67, "dft_eV": 3.69, "difference_as_percent": 0.4}, "search_by_charge": {"+1": "It found no state more than 0.05 eV lower.", "0": "It found no state more than 0.05 eV lower.", "−1": "It found no state more than 0.05 eV lower.", "−2": "It found no state more than 0.05 eV lower."}}, "g0w0": {"method": "Our DFT code ran G₀W₀ from r²SCAN, without spin–orbit coupling, on the host's own cell, with a k-mesh of 6×6×6, and on the defect's closed shells, with the supercell's 128 sites and one k-point. A closed shell's quasiparticle gives the level with the atoms held, and our own code corrects that for the cell's size, taking its charge as a point. VASP's energy of the relaxation that follows is added where an electron leaves, and subtracted where one arrives. A level that takes several electrons at once is the mean of its steps. These levels weren't converged in the cell's size or checked against measurements, and a d or f level can depend strongly on the functional from which G₀W₀ starts.", "host's_gap_eV": 5.78, "levels": {"(0/−1)": {"r²SCAN's_level_as_percent_of_HSE06's_gap": 23, "G₀W₀'s_level_above_its_valence_band_eV": 1.31, "as_percent_of_its_gap": 23, "steps": [{"from_charge": 0, "to_charge": -1, "G₀W₀'s_level_with_the_atoms_held_eV": 1.68, "r²SCAN's_relaxation_energy_in_the_first_supercell_eV": 0.14, "change_in_a_larger_supercell_eV": -0.23}]}, "(−1/−2)": {"r²SCAN's_level_as_percent_of_HSE06's_gap": 45, "G₀W₀'s_level_above_its_valence_band_eV": 2.45, "as_percent_of_its_gap": 42, "steps": [{"from_charge": -2, "to_charge": -1, "G₀W₀'s_level_with_the_atoms_held_eV": 2.53, "r²SCAN's_relaxation_energy_in_the_first_supercell_eV": 0.2, "change_in_a_larger_supercell_eV": -0.28}]}}}}, "HSE06": {"method": {"name": "HSE06 supercell at one k-point, with the atoms relaxed from where r²SCAN left them after a search in PBEsol, and corrected for its size, with r²SCAN's changes of energy in a larger supercell of 280 atoms", "program": "Our DFT code, after the semilocal runs in VASP 6.6.1, with our own scripts for the search, the relaxations and the size correction", "known_error": "As it's run here, against 18 measured levels of s and p elements on a site (13 in Si or Ge), this method was 0.08 eV off on average, or 9% of the gap (36% at worst), and mostly too high, where guessing mid-gap is 32% off. That passed our mark. The tests of the method as it's run here weren't blind: the calculation, and our rules for which values count, were refined after results on those cases had been seen, though nothing was fitted to them."}, "values": {"host_band_gap_eV": 5.3, "stable_charges": [1, 0, -1, -2], "transition_levels": [{"charges": "+1/0", "above_valence_band_eV": 0.44, "below_conduction_band_eV": 4.86}, {"charges": "0/-1", "above_valence_band_eV": 0.94, "below_conduction_band_eV": 4.36}, {"charges": "-1/-2", "above_valence_band_eV": 2.15, "below_conduction_band_eV": 3.15}], "capture_of_a_carrier": {"charge_before": -1, "captures": "electron", "zero_phonon_line_eV": 3.15, "relaxation_energy_eV": 0.32, "mean_phonon_energy_meV": 136, "huang_rhys_factor": 2.3, "classical_barrier_to_nonradiative_capture_eV": 6.37, "emission_peak_if_radiative_eV": 2.83, "emission_width_at_300_K_eV": 0.49}}}, "DD-RSH-CAM": {"method": {"name": "DD-RSH-CAM supercell at one k-point, with the atoms relaxed from where r²SCAN left them after a search in PBEsol, and corrected for its size, with r²SCAN's changes of energy in a larger supercell of 280 atoms", "program": "Our DFT code, after the semilocal runs in VASP 6.6.1, with our own scripts for the search, the relaxations and the size correction", "known_error": "As it's run here, against 16 measured levels of s and p elements on a site (13 in Si or Ge), this method was 0.10 eV off on average, or 10% of the gap (42% at worst), and mostly too high, where guessing mid-gap is 31% off. That passed our mark. It gave no value for 2 more. The tests of the method as it's run here weren't blind: the calculation, and our rules for which values count, were refined after results on those cases had been seen, though nothing was fitted to them."}, "values": {"host_band_gap_eV": 5.56, "stable_charges": [1, 0, -1, -2], "transition_levels": [{"charges": "+1/0", "above_valence_band_eV": 0.62, "below_conduction_band_eV": 4.93}, {"charges": "0/-1", "above_valence_band_eV": 1.12, "below_conduction_band_eV": 4.44}, {"charges": "-1/-2", "above_valence_band_eV": 2.32, "below_conduction_band_eV": 3.23}], "capture_of_a_carrier": {"charge_before": -1, "captures": "electron", "zero_phonon_line_eV": 3.23, "relaxation_energy_eV": 0.32, "mean_phonon_energy_meV": 138, "huang_rhys_factor": 2.4, "classical_barrier_to_nonradiative_capture_eV": 6.53, "emission_peak_if_radiative_eV": 2.91, "emission_width_at_300_K_eV": 0.5}}}}, "agreement": "The functionals r²SCAN, HSE06 and DD-RSH-CAM agree that this defect can turn positive (a donor level) or negative (an acceptor level), and that it is stable at a charge of +1, 0, −1 and −2. A level counts here however deep it is, and needn't dope the crystal. Of the levels that can be compared, (0/−1) differs most: r²SCAN, HSE06 and DD-RSH-CAM put it 23%, 18% and 20% of the way up their gaps, and differ by 5% of the gap. These results aren't independent: the hybrids start from r²SCAN's structures and spins, or from each other's, and try no other charge, and r²SCAN takes HSE06's band edges. At a charge of 0 their spins differ, with a net moment of 0 μB in r²SCAN, 2 μB in HSE06 and 2 μB in DD-RSH-CAM.", "formation_energy_from_the_elements_in_mid_gap": {"about": "The guest comes from its element at 0 K, and any atom that it replaces returns to its own, so no compound limits their chemical potentials. The Fermi level is in the middle of HSE06's gap, and each method has its own lowest charge there. The elements have r²SCAN's structures and magnetic orders in each method, but for weak moments and moves worth under 0.05 eV, and any change that r²SCAN found in a larger supercell is added in each. Unless it's noted otherwise, the r²SCAN and rev-vdW-DF2 values are VASP's, shifted by our DFT code's difference from it on single points in r²SCAN. The HSE06 value comes from the same code and supercells as its levels, with no dispersion forces. The rev-vdW-DF2 value comes from single points in VASP on r²SCAN's structures and spins, at each charge within 0.5 eV of the lowest in r²SCAN. HSE06's and rev-vdW-DF2's formation energies haven't been checked against measurements.", "r²SCAN": {"program": "VASP, shifted towards our DFT code", "charge": -2, "energy_eV": 3.69}, "HSE06": {"program": "our DFT code", "charge": -2, "energy_eV": 3.7, "by_charge_with_fermi_level_at_valence_band_top_eV": {"+1": 5.47, "0": 5.91, "−1": 6.85, "−2": 9.0}}, "rev-vdW-DF2": {"program": "VASP, shifted towards our DFT code", "charge": -2, "energy_eV": 3.52}, "agreement": {"on_the_sign": "they agree", "spread_eV": 0.18, "spread_as_percent_of_the_mean_size": 5}}, "explaining_quantities": {"about": "These are for the first supercell, and the charges that came out stable, except those whose energy is only an estimate. Each functional relaxes from the last one's structure, and stops once it's predicted to gain under 8 meV more (16 in r²SCAN, after its first step), so distances may be a few hundredths of an Å off its own minimum, or still the last one's. One k-point can split bonds that should be equal, by as much as 6% for a soft centre in a narrow gap, and so a splitting of that size doesn't show a real distortion. A guest's move off its site may be false too. Orbitals are Kohn–Sham ones at the supercell's one k-point, which misses the band edges, and count from that functional's own valence-band top with no correction for the cell's charge, so they aren't transition levels. The nearest atoms needn't all be bonded.", "host_band_edges_on_r²SCAN's_structure_with_the_mean_potentials_aligned": {"r²SCAN": {"valence_band_top_eV": 0.0, "conduction_band_bottom_eV": 4.33}, "HSE06": {"valence_band_top_eV": -0.6, "conduction_band_bottom_eV": 4.7}}, "host_static_permittivity_in_r²SCAN_principal_values": [5.8, 5.8, 5.8], "r²SCAN": {"moments_and_shares": "within VASP's atomic spheres", "nearest_atoms_of_the_replaced_atom_Å": {"C": [1.54, 1.54, 1.54, 1.54]}, "by_charge": {"+1": {"no_atom_moved_in_this_functional": true, "nearest_atoms_Å": {"C": [1.67, 1.67, 1.71, 1.71]}, "guest_off_its_site_Å": 0.02, "largest_move_of_a_host_atom_Å": 0.15, "the_cell's_moment_μB": 3, "moment_on_the_guest_μB": 0.38, "highest_filled_orbital": {"eV": -0.07, "percent_on_the_guest": 5}, "lowest_empty_orbital": {"eV": -0.04, "percent_on_the_guest": 17}}, "0": {"is_settled": false, "nearest_atoms_Å": {"C": [1.6, 1.6, 1.64, 1.83]}, "guest_off_its_site_Å": 0.15, "largest_move_of_a_host_atom_Å": 0.14, "the_cell's_moment_μB": 0, "highest_filled_orbital": {"eV": 0.08, "percent_on_the_guest": 18}, "lowest_empty_orbital": {"eV": 0.7, "percent_on_the_guest": 10}}, "-1": {"no_atom_moved_in_this_functional": true, "nearest_atoms_Å": {"C": [1.62, 1.62, 1.69, 1.7]}, "guest_off_its_site_Å": 0.05, "largest_move_of_a_host_atom_Å": 0.13, "the_cell's_moment_μB": 1, "moment_on_the_guest_μB": 0.12, "highest_filled_orbital": {"eV": 0.54, "percent_on_the_guest": 20}, "lowest_empty_orbital": {"eV": 1.17, "percent_on_the_guest": 16}}, "-2": {"no_atom_moved_in_this_functional": true, "nearest_atoms_Å": {"C": [1.64, 1.64, 1.64, 1.64]}, "guest_off_its_site_Å": 0.01, "largest_move_of_a_host_atom_Å": 0.1, "the_cell's_moment_μB": 0, "highest_filled_orbital": {"eV": 1.15, "percent_on_the_guest": 19}, "lowest_empty_orbital": {"eV": 5.16, "percent_on_the_guest": 0}}}}, "HSE06": {"moments_and_shares": "Hirshfeld's and Voronoi's, in our DFT code", "nearest_atoms_of_the_replaced_atom_Å": {"C": [1.54, 1.54, 1.54, 1.54]}, "by_charge": {"+1": {"nearest_atoms_Å": {"C": [1.69, 1.69, 1.72, 1.72]}, "guest_off_its_site_Å": 0.01, "largest_move_of_a_host_atom_Å": 0.17, "the_cell's_moment_μB": 3, "moment_on_the_guest_μB": 0.23, "highest_filled_orbital": {"eV": -0.16, "percent_on_the_guest": 3}, "lowest_empty_orbital": {"eV": 0.62, "percent_on_the_guest": 14}}, "0": {"nearest_atoms_Å": {"C": [1.63, 1.63, 1.74, 1.74]}, "guest_off_its_site_Å": 0.06, "largest_move_of_a_host_atom_Å": 0.16, "the_cell's_moment_μB": 2, "moment_on_the_guest_μB": 0.16, "highest_filled_orbital": {"eV": 0.04, "percent_on_the_guest": 4}, "lowest_empty_orbital": {"eV": 1.15, "percent_on_the_guest": 14}}, "-1": {"nearest_atoms_Å": {"C": [1.62, 1.62, 1.71, 1.71]}, "guest_off_its_site_Å": 0.07, "largest_move_of_a_host_atom_Å": 0.13, "the_cell's_moment_μB": 1, "moment_on_the_guest_μB": 0.07, "highest_filled_orbital": {"eV": 0.59, "percent_on_the_guest": 14}, "lowest_empty_orbital": {"eV": 1.88, "percent_on_the_guest": 13}}, "-2": {"nearest_atoms_Å": {"C": [1.64, 1.64, 1.64, 1.64]}, "guest_off_its_site_Å": 0.0, "largest_move_of_a_host_atom_Å": 0.1, "the_cell's_moment_μB": 0, "highest_filled_orbital": {"eV": 1.14, "percent_on_the_guest": 13}, "lowest_empty_orbital": {"eV": 6.16, "percent_on_the_guest": 0}}}}, "DD-RSH-CAM": {"moments_and_shares": "Hirshfeld's and Voronoi's, in our DFT code", "nearest_atoms_of_the_replaced_atom_Å": {"C": [1.54, 1.54, 1.54, 1.54]}, "by_charge": {"+1": {"nearest_atoms_Å": {"C": [1.69, 1.69, 1.72, 1.72]}, "guest_off_its_site_Å": 0.01, "largest_move_of_a_host_atom_Å": 0.17, "the_cell's_moment_μB": 3, "moment_on_the_guest_μB": 0.23, "highest_filled_orbital": {"eV": -0.18, "percent_on_the_guest": 3}, "lowest_empty_orbital": {"eV": 1.0, "percent_on_the_guest": 14}}, "0": {"nearest_atoms_Å": {"C": [1.63, 1.63, 1.74, 1.74]}, "guest_off_its_site_Å": 0.06, "largest_move_of_a_host_atom_Å": 0.16, "the_cell's_moment_μB": 2, "moment_on_the_guest_μB": 0.16, "highest_filled_orbital": {"eV": 0.02, "percent_on_the_guest": 4}, "lowest_empty_orbital": {"eV": 1.52, "percent_on_the_guest": 14}}, "-1": {"nearest_atoms_Å": {"C": [1.62, 1.62, 1.7, 1.71]}, "guest_off_its_site_Å": 0.06, "largest_move_of_a_host_atom_Å": 0.13, "the_cell's_moment_μB": 1, "moment_on_the_guest_μB": 0.07, "highest_filled_orbital": {"eV": 0.58, "percent_on_the_guest": 14}, "lowest_empty_orbital": {"eV": 2.26, "percent_on_the_guest": 13}}, "-2": {"nearest_atoms_Å": {"C": [1.64, 1.64, 1.64, 1.64]}, "guest_off_its_site_Å": 0.0, "largest_move_of_a_host_atom_Å": 0.1, "the_cell's_moment_μB": 0, "highest_filled_orbital": {"eV": 1.09, "percent_on_the_guest": 13}, "lowest_empty_orbital": {"eV": 6.46, "percent_on_the_guest": 0}}}}}, "structure": {"host": {"relaxed_in": "r²SCAN", "relaxed_by": "our DFT code", "origin_choice": 2, "cell": {"a": 3.56}, "sites": [["C", "8a", 0.125, 0.125, 0.125]], "starting_structure": "a measured one from the Crystallography Open Database"}, "defect_in_r²SCAN": {"supercell_vectors_Å": [[7.119, -7.119, 0.0], [7.119, 0.0, 7.119], [0.0, -7.119, 7.119]], "the_16_nearest_atoms_from_the_guest_by_charge_Å": {"+1": [["C", -0.95, 0.97, 0.98], ["C", -0.95, -0.97, -0.98], ["C", 1.0, 0.98, -0.98], ["C", 1.0, -0.98, 0.98], ["C", -1.77, -1.79, 0.0], ["C", -1.77, 1.79, 0.0], ["C", -1.77, 0.0, -1.79], ["C", -1.77, 0.0, 1.79], ["C", 0.02, 1.78, -1.79], ["C", 0.02, -1.78, 1.79], ["C", 0.02, -1.79, -1.79], ["C", 0.02, 1.79, 1.79], ["C", 1.8, -1.78, 0.0], ["C", 1.8, 1.78, 0.0], ["C", 1.8, 0.0, 1.79], ["C", 1.8, 0.0, -1.79]], "0, not settled": [["C", 0.85, -1.05, 0.86], ["C", 0.85, 0.86, -1.06], ["C", -1.11, 0.86, 0.86], ["C", -1.09, -1.04, -1.05], ["C", -0.1, 1.69, 1.69], ["C", 1.7, 1.71, -0.1], ["C", 1.7, -0.1, 1.71], ["C", 1.7, -1.87, -0.06], ["C", 1.7, -0.06, -1.88], ["C", -0.08, -1.87, 1.71], ["C", -0.08, 1.71, -1.88], ["C", -1.9, 1.71, -0.07], ["C", -1.9, -0.07, 1.71], ["C", -0.08, -1.84, -1.84], ["C", -1.87, -1.85, -0.08], ["C", -1.88, -0.08, -1.86]], "-1": [["C", 0.9, 0.95, -0.95], ["C", 0.9, -0.95, 0.95], ["C", -1.04, 0.95, 0.95], ["C", -1.04, -0.95, -0.95], ["C", 1.74, 1.79, -0.02], ["C", 1.74, -1.79, 0.02], ["C", 1.74, -0.02, 1.79], ["C", 1.74, 0.02, -1.79], ["C", -0.05, 1.77, 1.77], ["C", -0.05, -1.77, -1.77], ["C", -0.03, -1.79, 1.79], ["C", -0.03, 1.79, -1.79], ["C", -1.84, 1.78, 0.01], ["C", -1.84, -1.78, -0.01], ["C", -1.84, 0.01, 1.79], ["C", -1.84, -0.01, -1.79]], "-2": [["C", -0.94, 0.95, 0.95], ["C", -0.94, -0.95, -0.95], ["C", 0.95, -0.95, 0.95], ["C", 0.95, 0.95, -0.95], ["C", -1.78, -0.02, -1.79], ["C", -1.78, -1.79, -0.02], ["C", -1.78, 0.02, 1.79], ["C", 0.02, -1.78, 1.78], ["C", 0.02, 1.78, -1.78], ["C", -1.78, 1.79, 0.02], ["C", 1.79, 0.02, -1.78], ["C", -0.01, 1.79, 1.79], ["C", 1.79, -0.02, 1.79], ["C", 1.79, -1.79, 0.02], ["C", 1.79, 1.78, -0.02], ["C", -0.01, -1.79, -1.79]]}}}, "notes": {"on all the methods": ["Charges from +2 to −2 were calculated, in a supercell of 128 atoms whose images lie 10.1 Å apart. There, at one mean-value k-point, away from Γ, VASP relaxed 32 defect structures with PBEsol, and then, with r²SCAN, the best at each charge that the defect held. A relaxation stops, often at its first step in the second functional, once it is predicted to gain under 4 meV more in the first or 8 meV in the second (16 after its first step), and that gain is counted. One that runs out of steps may have up to 50 meV left. The size correction (after Kumagai and Oba) uses a static permittivity of 5.8. Of the structures in PBEsol, 16 began from random distortions, at charges of +1, 0, −1 and −2. Where PBEsol left other forms near the best there, the lowest few were relaxed in r²SCAN too. That stage found no clearly lower state that is counted.", "Only the nearest neighbours are listed, so longer bonds may be left out.", "Every value leaves out spin–orbit coupling, which in r²SCAN hardly changes the host's gap.", "The host was relaxed with its symmetry kept. On a coarser k-mesh that both codes took, VASP's gap with the supercell's PAW files differs from our DFT code's in HSE06 by −0.018 eV (−0.3%), and in DD-RSH-CAM by −0.009 eV (−0.2%).", "DD-RSH-CAM's share of exact exchange comes from the electronic permittivity in r²SCAN, and wasn't made self-consistent. Fitted to the screening in the random-phase approximation on r²SCAN's bands, its inverse range is 1.68 Å⁻¹.", "The search can still miss a lower structure. In 91 settled defects of a random sample, twelve further random starting structures at each charge that they held lowered the least energy at some Fermi level by over 0.1 eV in 11, in r²SCAN's first supercell. The median of those falls was 0.4 eV (17% of the gap), and the largest 1.9 eV. Counting unstable charges too, 27 of 424 states fell by over 0.1 eV. This record's values include no such further random structures.", "To scale any error here, 0.1 eV is 1.9% of this crystal's gap in HSE06. The tests and other runs of ours that the methods' notes cite mostly used earlier builds of the programs."], "on r²SCAN": ["Aligned by the mean electrostatic potential, HSE06's valence-band top lies 0.60 eV below r²SCAN's, and its conduction-band bottom 0.38 eV above r²SCAN's, whose gap is 4.33 eV with the supercell's settings. Unless it is said below, a deep level stays put while those edges move, so its depth changes by that edge's shift.", "With r²SCAN, VASP also relaxed the states that are stable or nearly so in a larger supercell, of 280 atoms whose images lie 12.8 Å apart, and corrected them likewise. That changed their energies by −0.18 eV at +1, +0.36 eV at 0, +0.13 eV at −1 and −0.15 eV at −2. The results include those changes, while the structures are the first cell's. Any other charge takes the change of the nearest one that was repeated. Counting from the valence-band top, the first cell alone gave (+1/0) at 0.11 eV; (0/−1) at 1.43 eV; (−1/−2) at 2.66 eV. A still larger cell might move (+1/0), (0/−1), (−1/−2) and the formation energy by up to as much again, either way.", "At a charge of −2, it has 4 C at 1.64 Å, where C had 4 C at 1.54 Å. At a charge of −1, with one unpaired electron and 58% of the atoms' spin on two C and one Be, it has 4 C at 1.62 to 1.70 Å, where C had 4 C at 1.54 Å. At a charge of 0, it has 4 C at 1.60 to 1.83 Å, where C had 4 C at 1.54 Å. At a charge of +1, with three unpaired electrons and 53% of the atoms' spin on one Be and four C, it has 4 C at 1.67 to 1.71 Å, where C had 4 C at 1.54 Å.", "At a charge of −1 the defect can capture an electron from the conduction-band bottom, which frees 2.92 eV. The atoms then move, by 0.4 amu^½ Å in mass-weighted distance, and give 0.26 eV to phonons, so the emission peaks at 2.66 eV. That relaxation includes its change of +0.02 eV from the first supercell to the larger one in r²SCAN, since that cell changed the two charges' energies unequally. By the forces that set off that motion, the phonons' mean energy is 136 meV, and so the Huang–Rhys factor is 1.9. That makes the band 0.44 eV wide at half its height in the cold, and 0.44 eV at 300 K. The two states' parabolas cross 6.8 eV up, which is the classical barrier to capture without light. Any error in HSE06's gap passes into these energies. Stiff modes rule the phonons' mean energy, so the Huang–Rhys factor is a lower bound. In our tests of an earlier version of this method in GaN, emission peaks were 0.15 to 0.9 eV too low, or 4 to 26% of its gap.", "The spin isn't settled, since in the first supercell, with two unpaired electrons the charge of 0 lies only about 0.04 eV higher than with none.", "These numbers aren't settled, and are only for information. With the Fermi level at the valence-band top, the formation energy came out at 6.72 eV at a charge of +2.", "With the Fermi level less than 0.51 eV below the conduction-band bottom its energy is below zero, so it would form until it had pushed the Fermi level back.", "The size correction reaches 1.6 eV in the first supercell, so the energy at a charge of −2 is less sure. HSE06 often makes so wide a gap too narrow, by a few tenths of an eV or, in the widest, by over 2 eV, so levels may lie further from one edge or both than is given, and one just inside the true gap may be missed. The edges' error also passes into the formation energies of charged states, and of those with a shallow or localised carrier.", "The chemical potentials rest on energies at 0 K in r²SCAN, by our DFT code, of the elements, the host and any competing phases, each relaxed within its symmetry and searched for lower magnetic states in small cells. Those phases were picked from lists of known and predicted crystals by earlier calculations and learned potentials' estimates, so one may have been missed. Unmeasured cells that seem to be only the host with a little of the guest weren't counted.", "Carbon's chemical potential is diamond's own, counted from graphite."], "on HSE06": ["Our DFT code then relaxed the perfect cell and six of the defect's structures in HSE06, on the same lattice. The perfect cell's atoms hardly moved. The valence-band top is the perfect cell's highest level, moved by HSE06's step from its k-point to the true top, and the gap of 5.3 eV is HSE06's by our DFT code.", "At each structure's end our DFT code searched for a lower electronic state, with the net spin free. The atoms were held in that search, so it can miss a state that is lower only once they have moved. For the states that count it found none more than 0.03 eV lower.", "With r²SCAN, VASP also relaxed the states that are stable or nearly so in a larger supercell, of 280 atoms whose images lie 12.8 Å apart, and corrected them likewise. That changed their energies by −0.18 eV at +1, +0.36 eV at 0, +0.13 eV at −1 and −0.15 eV at −2. HSE06 wasn't run in that cell, and its energies at those charges are given the same changes. A still larger cell might move a level by up to as much again, either way. Any other charge takes the change of the nearest one that was repeated.", "As the Fermi level rises through the gap, the defect's charge goes from +1 to 0, then −1, then −2. (+1/0) lies 0.44 eV above the valence-band top and 4.86 eV below the conduction-band bottom. (0/−1) lies 0.94 eV above the valence-band top and 4.36 eV below the conduction-band bottom. (−1/−2) lies 2.15 eV above the valence-band top and 3.15 eV below the conduction-band bottom.", "Counting from the valence-band top, the study from r²SCAN's energies, in the same gap, has (+1/0) at 0.65 eV; (0/−1) at 1.20 eV; (−1/−2) at 2.38 eV.", "At a charge of −2, it has 4 C at 1.64 Å, where C had 4 C at 1.54 Å. At a charge of −1, with one unpaired electron and 46% of the atoms' spin on two C, it has 4 C at 1.62 to 1.71 Å, where C had 4 C at 1.54 Å. At a charge of 0, with two unpaired electrons and 41% of the atoms' spin on two C and one Be, it has 4 C at 1.63 to 1.74 Å, where C had 4 C at 1.54 Å. At a charge of +1, with three unpaired electrons and 49% of the atoms' spin on four C and one Be, it has 4 C at 1.69 to 1.72 Å, where C had 4 C at 1.54 Å.", "The defect's own relaxation in HSE06 gained 0.02 eV at +2, 0.02 eV at +1, 0.02 eV at 0, 0.01 eV at −1 and 0.00 eV at −2.", "At a charge of −1 the defect can capture an electron from the conduction-band bottom, which frees 3.15 eV. The atoms then move, by 0.4 amu^½ Å in mass-weighted distance, and give 0.32 eV to phonons, so the emission peaks at 2.83 eV. That relaxation includes its change of +0.02 eV from the first supercell to the larger one in r²SCAN, since that cell changed the two charges' energies unequally. By the forces that set off that motion, the phonons' mean energy is 136 meV, and so the Huang–Rhys factor is 2.3. That makes the band 0.49 eV wide at half its height in the cold, and 0.49 eV at 300 K. The two states' parabolas cross 6.4 eV up, which is the classical barrier to capture without light. Any error in HSE06's gap passes into these energies. Stiff modes rule the phonons' mean energy, so the Huang–Rhys factor is a lower bound. This hybrid's light, as it's calculated here, wasn't checked against measurement.", "HSE06 often makes so wide a gap too narrow, by a few tenths of an eV or, in the widest, by over 2 eV, so levels may lie further from one edge or both than is given, and one just inside the true gap may be missed."], "on DD-RSH-CAM": ["Our DFT code then relaxed the perfect cell and six of the defect's structures in DD-RSH-CAM, on the same lattice. The perfect cell's atoms hardly moved. The valence-band top is the perfect cell's highest level, moved by DD-RSH-CAM's step from its k-point to the true top, and the gap of 5.6 eV is DD-RSH-CAM's by our DFT code. DD-RSH-CAM's share of exact exchange falls from 100% at short range to 17% at long range, which is the inverse of the crystal's electronic permittivity, and is half way between at 0.3 Å.", "At each structure's end our DFT code searched for a lower electronic state, with the net spin free. The atoms were held in that search, so it can miss a state that is lower only once they have moved. At a charge of +1 that search, which begins afresh, ended 0.12 eV higher, so it says little of the state that counts.", "With r²SCAN, VASP also relaxed the states that are stable or nearly so in a larger supercell, of 280 atoms whose images lie 12.8 Å apart, and corrected them likewise. That changed their energies by −0.18 eV at +1, +0.36 eV at 0, +0.13 eV at −1 and −0.15 eV at −2. DD-RSH-CAM wasn't run in that cell, and its energies at those charges are given the same changes. A still larger cell might move a level by up to as much again, either way. Any other charge takes the change of the nearest one that was repeated.", "As the Fermi level rises through the gap, the defect's charge goes from +1 to 0, then −1, then −2. (+1/0) lies 0.62 eV above the valence-band top and 4.93 eV below the conduction-band bottom. (0/−1) lies 1.12 eV above the valence-band top and 4.44 eV below the conduction-band bottom. (−1/−2) lies 2.32 eV above the valence-band top and 3.23 eV below the conduction-band bottom.", "Counting from the valence-band top, the study from r²SCAN's energies, in HSE06's gap of 5.3 eV, has (+1/0) at 0.65 eV; (0/−1) at 1.20 eV; (−1/−2) at 2.38 eV. That puts (+1/0) 4.64 eV, (0/−1) 4.10 eV and (−1/−2) 2.92 eV below HSE06's conduction-band bottom.", "At a charge of −2, it has 4 C at 1.64 Å, where C had 4 C at 1.54 Å. At a charge of −1, with one unpaired electron and 46% of the atoms' spin on two C, it has 4 C at 1.62 to 1.71 Å, where C had 4 C at 1.54 Å. At a charge of 0, with two unpaired electrons and 41% of the atoms' spin on two C and one Be, it has 4 C at 1.63 to 1.74 Å, where C had 4 C at 1.54 Å. At a charge of +1, with three unpaired electrons and 49% of the atoms' spin on four C and one Be, it has 4 C at 1.69 to 1.72 Å, where C had 4 C at 1.54 Å.", "The defect's own relaxation in DD-RSH-CAM gained 0.02 eV at +2, 0.02 eV at +1, 0.02 eV at 0, 0.01 eV at −1 and 0.00 eV at −2.", "At a charge of −1 the defect can capture an electron from the conduction-band bottom, which frees 3.23 eV. The atoms then move, by 0.4 amu^½ Å in mass-weighted distance, and give 0.32 eV to phonons, so the emission peaks at 2.91 eV. That relaxation includes its change of +0.02 eV from the first supercell to the larger one in r²SCAN, since that cell changed the two charges' energies unequally. By the forces that set off that motion, the phonons' mean energy is 138 meV, and so the Huang–Rhys factor is 2.4. That makes the band 0.50 eV wide at half its height in the cold, and 0.50 eV at 300 K. The two states' parabolas cross 6.5 eV up, which is the classical barrier to capture without light. Any error in DD-RSH-CAM's gap passes into these energies. Stiff modes rule the phonons' mean energy, so the Huang–Rhys factor is a lower bound. This hybrid's light, as it's calculated here, wasn't checked against measurement."]}, "run_times": ["HSE06 single point, with a search for lower states, in our DFT code, 2 runs (128 atoms): 68 to 159 s each on 8 vCPUs (AMD EPYC).", "HSE06 relaxation, with a search for lower states, in our DFT code, 6 runs (128 atoms): 114 to 2,212 s each on 8 vCPUs (AMD EPYC, Intel Xeon).", "HSE06 band edges of the host in our DFT code (2 atoms): 4 s on 16 vCPUs (AMD EPYC).", "HSE06 relaxation, with a search for lower states, in our DFT code (128 atoms): 12 s on one H200.", "DD-RSH-CAM single point, with a search for lower states, in our DFT code, 2 runs (128 atoms): 120 to 202 s each on 8 vCPUs (AMD EPYC).", "DD-RSH-CAM relaxation, with a search for lower states, in our DFT code (128 atoms): 118 s on 8 vCPUs (AMD EPYC).", "DD-RSH-CAM band edges of the host in our DFT code (2 atoms): 6 s on 16 vCPUs (AMD EPYC).", "DD-RSH-CAM relaxation, with a search for lower states, in our DFT code, 6 runs (128 atoms): 16 to 57 s each on one H200.", "HSE06 single point of a reference in our DFT code, 2 runs (2 to 4 atoms): 13 to 16 s each on 8 vCPUs (AMD EPYC).", "r²SCAN single point, with a search for lower states, in our DFT code, 5 runs (128 atoms): 28 to 256 s each on 8 vCPUs (AMD EPYC, Intel Xeon).", "r²SCAN single point of a reference in our DFT code, 2 runs (2 to 4 atoms): 4 s each on 8 vCPUs (AMD EPYC).", "G₀W₀ of the host in our DFT code (2 atoms): 8 s on 16 vCPUs (AMD EPYC).", "G₀W₀ of a doped supercell in our DFT code, 2 runs (128 atoms): 50 to 89 s each on 16 vCPUs (AMD EPYC)."]}